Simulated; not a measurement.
{"formula": "KTlMoCl6", "space_group": "P-31c", "property": "relaxed structure and formation energy", "method": {"name": "r²SCAN+U+rVV10 (U = 2.7 eV on Mo)", "program": "our DFT code", "known_error": "On oxides and halides with a U in our tests, it missed measured formation enthalpies by 0.03 eV per atom and volumes by 2% on average. Its competing phases and elements may have used any of our builds. Put on one zero, their energies agreed within 0.13 meV per atom in nine of ten, but about one magnetic run in fifty ended in another state."}, "notes": ["A learned potential took the relaxation's first steps, and DFT finished it. No distortion of lower symmetry was looked for, except any that an order of spins or orbitals brings, so the crystal may be unstable against one.", "The values with spin–orbit coupling rest on a further run, with no atom moved and the spins started along c. All the others leave it out. In our tests on six compounds, our DFT code and VASP differed by 0.01 eV per atom on average in the coupling's effect on the formation energy.", "The hull is built from a list of measured and predicted phases of these elements, in the same method. Most of those were relaxed by a learned potential and then loosely by DFT, which in a few left the potential's cell as it was.", "The energies of the metals with a U, and of O₂, F₂ and Cl₂, each have a shift that is fitted to measured formation enthalpies.", "The formation energy is relative to bcc K, hcp Tl, Mo's fitted energy and Cl₂'s fitted energy.", "Our list of phases has no other structure of this formula, so none was compared.", "r²SCAN+U+rVV10 can choose the wrong magnetic order, or give one to a crystal that really has none."], "caution": "Some of these results are doubtful; see the notes after them.", "structure": {"cell": {"a": 7.46, "c": 11.398}, "sites": [["K", "2c", "1/3", "2/3", 0.25], ["Tl", "2b", 0, 0, 0], ["Mo", "2d", "2/3", "1/3", 0.25], ["Cl", "12i", 0.0696, 0.4049, 0.6283]], "relaxed_in": "r²SCAN+U+rVV10 (U = 2.7 eV on Mo)", "before_relaxation": {"source": "a calculated one from the Alexandria database", "space_group": "P-31c", "cell": {"a": 7.53, "c": 12.008}, "sites": [["K", "2c", "1/3", "2/3", 0.25], ["Tl", "2b", 0, 0, 0], ["Mo", "2d", "2/3", "1/3", 0.25], ["Cl", "12i", 0.0729, 0.4068, 0.6339]]}}, "values": {"formation_energy_eV_per_atom": -1.348, "energy_above_hull_meV_per_atom": 87, "band_gap_eV": 1.11, "gap_is_direct": false, "least_direct_gap_eV": 1.23, "density_g_per_cm3": 3.34, "volume_Å3_per_atom": 30.51, "magnetic_order": "antiferromagnetic", "kind_of_order_is_decided_in_this_method": false, "net_moment_μB_per_formula_unit": 0.0, "formation_energy_with_spin_orbit_eV_per_atom": -1.327, "band_gap_with_spin_orbit_eV": 1.08, "dimensions_of_bonding": 3, "is_polar": false, "nearest_neighbours_Å": {"Mo–Cl": 2.4, "K–Cl": 3.1, "Tl–Cl": 3.16}, "neighbours": {"K": "6 Cl at 3.10 Å", "Tl": "6 Cl at 3.16 Å [TlCl₆ octahedron, angles 80 to 100°]", "Mo": "6 Cl at 2.40 Å [MoCl₆ octahedron]", "Cl": "1 Mo at 2.40 Å, 1 K at 3.10 Å and 1 Tl at 3.16 Å"}, "lowest_mixture_of_other_formulas": [{"formula": "K2MoCl6", "space_group": "I4/m", "share_of_atoms": 0.5, "formation_energy_eV_per_atom": -1.676, "structure_is_from": "our own calculations"}, {"formula": "Tl2MoCl6", "space_group": "I4/mmm", "share_of_atoms": 0.5, "formation_energy_eV_per_atom": -1.194, "structure_is_from": "OQMD"}], "energy_above_that_mixture_meV_per_atom": 87}, "notes_on_the_results": {"notes": ["Through its 6 Cl, Tl shares corners with 6 Mo. Through its 6 Cl, Mo shares corners with 6 Tl. That count leaves out K.", "The magnetic order is undecided, since the lowest states are too close to rank with confidence. The spins lie 7.1 Å or more apart and hardly couple, so they would be paramagnetic at all but the lowest temperatures.", "The gap depends on the order: in r²SCAN+U+rVV10 and on the same k-points, another state, with a net moment of 2.0 μB per formula unit, has a gap that is 0.28 eV narrower.", "Occupations of the d shells' natural orbitals, out of 1 for each spin, with U = 2.7 eV on Mo: Mo, majority 0.98 × 2, 0.43 × 2, 0.29 and minority 0.38 × 2, 0.19, 0.15 × 2.", "The electrons with a U may settle in several states, and this is the lowest that a search found in this cell.", "The band gap is indirect, from a point near k = (0.33, 0.33, 0.12) to Γ. The least direct gap lies at a point near k = (0.33, 0.33, 0.17). Here k is in the reciprocal axes of the conventional cell.", "The gap in r²SCAN+U+rVV10 may be too narrow, but a U on Mo or W can also open a gap in a crystal that is really a metal."]}, "run_times": {"relaxation_and_ground_state": ["The learned potential PET-MAD, first guess at the structure, which DFT may not use (18 atoms): 11 s on 4 vCPUs (Intel Xeon).", "Our DFT code, r²SCAN+U+rVV10 single point, 7 runs (18 atoms, spin-polarised): from 13 s (18 k-points) to 30 s (12 k-points, light settings) on 4 vCPUs, summing to 2.3 min.", "Our DFT code, r²SCAN+U+rVV10 single point, 5 runs (spin-polarised): from 17 s to 48 s (both of those: 36 atoms, 12 k-points, light settings) on 16 vCPUs (Intel Xeon), summing to 2.2 min.", "Our DFT code, r²SCAN+U+rVV10 search for the lowest filling of the orbitals, 2 runs (18 atoms, 2×2×2 k-mesh, spin-polarised, light settings): 26 s to 8.3 min each on 4 vCPUs.", "Our DFT code, r²SCAN+U+rVV10 relaxation, 3 runs (18 atoms, spin-polarised): from 22 s (48 k-points, 6 steps) to 31 s (81 k-points, 2 steps) on 16 vCPUs (Intel Xeon), summing to 75 s.", "Our DFT code, r²SCAN+U+rVV10 single point (18 atoms, 24 k-points, light settings): 26 s on 4 vCPUs (AMD EPYC).", "Our DFT code, r²SCAN+U+rVV10 single point with band energies, 4 runs (18 atoms, spin-polarised): from 8 s (18 k-points, bands at 11 k-points) to 33 s (81 k-points, bands at 25 k-points) on 16 vCPUs, summing to 65 s.", "Our DFT code, r²SCAN+U+rVV10+SOC single point with band energies (18 atoms, 18 k-points, bands at 11 k-points): 53 s on 16 vCPUs (Intel Xeon).", "Together these used 2.2 vCPU-hours."]}}